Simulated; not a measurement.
{"formula": "Fe2Sb3Te", "space_group": "Pm", "property": "Mössbauer parameters", "of": {"nucleus": "121Sb"}, "method": {"name": "r²SCAN", "program": "our DFT code", "known_error": "In our tests its isomer shifts missed 16 measured ones by 0.5 mm/s on average, and its quadrupole couplings missed 83 measured ones of various elements, three of them Sb's, by 10% in the median."}, "notes": ["The parameters are for atoms at rest. Velocities are for the γ ray of 37.13 keV. The coupling is eQVzz, for the ground level's tabulated quadrupole moment Q of −543 mb (Stone, IAEA, INDC(NDS)-0833, 2021). A site's number counts its element's sites in the structure's order.", "The hyperfine field rests on the calculated magnetic order, leaves out its orbital and dipolar parts, and isn't given as a value. At Sb in Pd₂MnSb it was 15% too large (Phys. Rev. C 13, OSTI 7362589).", "The isomer shift is against InSb, from the density at the nucleus by a straight line that is fitted to the measured shifts of 16 sites. In our tests that line put InSb itself at +0.47 mm/s, and not at zero. How well it ranks similar crystals hasn't been tested.", "Spin–orbit coupling is left out, which can move the gradients at and beside Sb and Te. In our tests it moved some heavy elements' by next to nothing, and Bi's in Bi₂Se₃ by over half.", "The gradients are those of the magnetic state, whose order, uneven filling of the orbitals or slight distortion can give a site a gradient or an asymmetry that the structure's symmetry forbids.", "Where the asymmetry is near 1, the signs and Vzz's axis say little.", "The remaining notes are on the crystal's structure and ground state.", "r²SCAN can give a metal moments that are too large, or that the real one lacks, and can choose the wrong order.", "r²SCAN puts the magnetic metals Cr, Fe and Co too low in energy beside many of their compounds, so this crystal's energy above the hull may be too high."], "structure": {"cell": {"a": 5.578, "b": 3.491, "c": 6.497, "beta": 90.58}, "sites": [["Fe", "1a", 0, 0, 0], ["Fe", "1b", 0.4942, 0.5, 0.496], ["Sb", "1a", 0.1937, 0, 0.6414], ["Sb", "1a", 0.7994, 0, 0.3553], ["Sb", "1b", 0.704, 0.5, 0.8483], ["Te", "1b", 0.3011, 0.5, 0.1377]], "relaxed_in": "r²SCAN", "starting_structure": "a calculated one from the Open Quantum Materials Database"}, "values": {"sites": {"Sb1": {"isomer_shift_mm_per_s": -0.29, "quadrupole_coupling_mm_per_s": 8.43, "Vzz_1e21_V_per_m2": -19.2, "asymmetry": 0.06, "Vzz_axis": "towards a neighbouring Fe", "contact_hyperfine_field_T": null}, "Sb2": {"isomer_shift_mm_per_s": -0.36, "quadrupole_coupling_mm_per_s": 8.65, "Vzz_1e21_V_per_m2": -19.7, "asymmetry": 0.13, "Vzz_axis": "at 14° to its shortest bond (to Fe)", "contact_hyperfine_field_T": null}, "Sb3": {"isomer_shift_mm_per_s": -0.72, "quadrupole_coupling_mm_per_s": 11.79, "Vzz_1e21_V_per_m2": -26.9, "asymmetry": 0.91, "Vzz_axis": "at 13° to its shortest bond (to Fe)", "contact_hyperfine_field_T": null}}, "mean_isomer_shift_mm_per_s": -0.46}, "ground_state": {"method": "r²SCAN", "program": "our DFT code", "energy_above_hull_meV_per_atom": 76, "magnetic_order": "ferrimagnetic"}, "repeats": [{"of": "a Mössbauer calculation", "report": ["Where the record gives no value, any figure that this repeat has for it isn't a value either.", "Mössbauer parameters of ¹²¹Sb, by VASP in r²SCAN, for the crystal at rest. Every atom is held where it was in our DFT code's calculation of the quadrupole splitting.", "Sb1: quadrupole coupling eQVzz +8.21 mm/s, from Vzz = −18.7 towards a neighbouring Fe and η = 0.06.", "Sb2: quadrupole coupling eQVzz +8.42 mm/s, from Vzz = −19.2 at 14° to its shortest bond (to Fe) and η = 0.13.", "Sb3: quadrupole coupling eQVzz +11.52 mm/s, from Vzz = −26.3 at 13° to its shortest bond (to Fe) and η = 0.91.", "Vzz is in 10²¹ V/m², and the coupling is for Q = −543 mb.", "Spin–orbit coupling is left out, which can move the gradients at and beside Sb and Te.", "By ABINIT in r²SCAN, with every atom held where it was in our DFT code's calculation, the isomer shift of ¹²¹Sb is −0.12 mm/s at Sb1, −0.19 mm/s at Sb2 and −0.52 mm/s at Sb3, with a mean of −0.28. ABINIT freezes the core electrons, so it has a straight-line calibration of its own, which misses 16 measured sites by 0.62 mm/s on average. By ABINIT in r²SCAN the crystal is a metal, with moments of up to 1.46 μB, so these values are of another state than our DFT code's in r²SCAN.", "ABINIT's shift is for our DFT code's structure, and comes from a line of its own, fitted to nearly the same measured crystals. The number of sites follows from the structure, which the repeat holds, so it isn't checked."]}], "notes_on_the_results": {"notes": ["At Sb1 the calculation gives a contact hyperfine field of size 6.0 T.", "At Sb2 the calculation gives a contact hyperfine field of size 3.4 T.", "At Sb3 the calculation gives a contact hyperfine field of size 8.5 T.", "By Löwdin's projections, Sb1's valence shell holds 1.71 s and 3.43 p electrons, of which the p orbital along the axis of Vzz holds 1.27 electrons, and the two across it 1.08 each on average; Sb2's valence shell holds 1.72 s and 3.43 p electrons, of which the p orbital along the axis of Vzz holds 1.27 electrons, and the two across it 1.08 each on average; Sb3's valence shell holds 1.74 s and 3.33 p electrons, of which the p orbital along the axis of Vzz holds 1.26 electrons, and the two across it 1.03 each on average. These counts move charge from anions to cations, so they compare only between sites with like neighbours, and to about 0.03 electron. In our tests such counts followed large changes of a gradient, but not always those of about 10%. In a few test crystals an s electron was worth about −19 mm/s of shift, and a p electron +1."]}, "run_times": {"this_property": ["Our DFT code, r²SCAN single point with electric field gradients, 2 runs (6 atoms, spin-polarised): 2.8 min (1,456 k-points) and 3.9 min (3,060 k-points) on 16 vCPUs (AMD EPYC).", "Our DFT code, r²SCAN single point (6 atoms, 672 k-points, spin-polarised): 74 s on 16 vCPUs (AMD EPYC).", "Together these used 2.1 vCPU-hours."]}}